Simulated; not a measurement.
{"formula": "MnZn6Ga", "space_group": "Amm2", "property": "plasma frequency and Fermi velocity", "method": {"name": "r²SCAN", "program": "The DFT code and BoltzTraP2 26.3.1", "known_error": "In our tests on 28 metals, its plasma frequencies missed the measured ones by 13% in the median and were mostly too high, most of all in the magnets Fe and FeSn, at 1.7 and 2.6 times the measured."}, "notes": ["BoltzTraP2 interpolated the bands from 5188 irreducible k-points. The sums over the Fermi surface are at 300 K, without spin–orbit coupling, averaged over magnetic domains. The plasma frequency is Drude's, unscreened. All electrons are taken to have one mean free path λ, which isn't calculated. Correlations that make electrons heavier are left out.", "These are the figures of the magnetic order that is given, and can change much with that order.", "The remaining notes are on the crystal's structure and ground state.", "r²SCAN can give a metal moments that are too large, or that the real one lacks, and can choose the wrong order."], "caution": "The crystal's structure or ground state is in some doubt; see the notes after the results.", "values": {"plasma_frequency_eV": 4.69, "rms_fermi_velocity_1e5_m_per_s": 6.24, "resistivity_times_mean_free_path_1e-16_ohm_m2": 15.3, "lowest_plasma_frequency_eV": 4.25, "highest_plasma_frequency_eV": 5.02, "resistivity_times_mean_free_path_along_best_axis_1e-16_ohm_m2": 13.8, "resistivity_times_mean_free_path_along_worst_axis_1e-16_ohm_m2": 17.7}, "structure": {"cell": {"a": 3.856, "b": 7.7, "c": 7.798}, "sites": [["Mn", "2a", 0, 0, 0], ["Zn", "2a", 0, 0, 0.4952], ["Zn", "2b", 0.5, 0, 0.2456], ["Zn", "4d", 0, 0.2462, 0.2512], ["Zn", "4e", 0.5, 0.248, 0.5048], ["Ga", "2b", 0.5, 0, 0.7611]], "relaxed_in": "r²SCAN", "starting_structure": "a calculated one from the Alexandria database"}, "ground_state": {"method": "r²SCAN", "program": "dft", "energy_above_hull_meV_per_atom": 57, "magnetic_order": "antiferromagnetic"}, "notes_on_the_results": {"notes": ["The plasma frequency is 5.02 eV along b, 4.78 along c and 4.25 along a, with a root mean square of 4.69. On their own k-mesh, these sums have 0.31 states per eV and atom at the Fermi level.", "The resistivity times λ is 13.8 × 10⁻¹⁶ Ω m² along b, 14.9 along c and 17.7 along a, with a harmonic mean of 15.3.", "The remaining notes are on the crystal's structure and ground state.", "In its magnetic order, a distortion strains the crystal by up to 2.7% and shifts atoms by up to 0.02 Å, which is averaged out in the structure that is given."]}, "run_times": {"this_property": ["r²SCAN single point with band energies, 16 runs (16 atoms, 400 k-points, spin-polarised): from 56 s (bands at 95 k-points) to 3.9 min (bands at 865 k-points) on 16 vCPUs (AMD EPYC), summing to 42 min.", "BoltzTraP2, band interpolation and Boltzmann transport, 4 runs (16 atoms, 14 bands): from 7 s (95 irreducible k-points) to 21 s (1,845 irreducible k-points) on 4 vCPUs (Intel Xeon), summing to 46 s.", "BoltzTraP2, band interpolation and Boltzmann transport (16 atoms, 14 bands, 5,188 irreducible k-points): 76 s on 32 vCPUs (Intel Xeon).", "Together these used 12 vCPU-hours."]}}